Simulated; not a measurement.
{"formula": "Zn2MnI6", "space_group": "C2/m", "property": "refractive index and optical absorption", "method": {"name": "r²SCAN+U+rVV10 by independent particles, moved to HSE06's gap, without excitons, local fields, phonons or spin–orbit coupling", "program": "dft", "known_error": "We have no test on magnets, and in our tests on 54 other crystals with direct gaps over 1.2 eV, it missed the refractive index measured below the gap by 3% on average."}, "notes": ["In a magnet one shift for all transitions is crude, and those within an ion's own shell, which colour many such crystals, are missing. Local fields would lower the index and the absorption most for light polarised perpendicular to its layers. In our tests on four layered semiconductors, that index less the one within the layers was 0.2 to 0.6 too high, so a large birefringence may be half the real one, and a small one many times too small or of the wrong sign. If p, d or f levels of I form a band edge, spin–orbit coupling mixes them, which can brighten a weak or forbidden transition, though not one that parity forbids, and can shrink the spread between polarisations.", "The onsets share the error of HSE06's gap. We have no test on such magnets, and in our tests on 44 magnetic insulators of 3d metals HSE06 missed the measured gap by 0.7 eV on average.", "The remaining notes are on the crystal's structure and ground state.", "In our tests on five chlorides and bromides, the gap in r²SCAN with a U was up to 1.5 eV too narrow.", "r²SCAN+U+rVV10 can choose the wrong magnetic order, or give one to a crystal that really has none."], "caution": "Some of these results are doubtful; see the notes after them.", "structure": {"cell": {"a": 16.013, "b": 4.106, "c": 11.437, "beta": 121.56}, "sites": [["Zn", "4i", 0.4475, 0, 0.3299], ["Mn", "2a", 0, 0, 0], ["I", "4i", 0.1117, 0, 0.8409], ["I", "4i", 0.3675, 0, 0.4795], ["I", "4i", 0.3704, 0, 0.8311]], "relaxed_in": "r²SCAN+U+rVV10 (U = 1.7 eV on Mn)", "starting_structure": "a calculated one from the Alexandria database"}, "values": {"refractive_index_at_long_wavelengths": 2.14, "electronic_permittivity": 4.58, "refractive_index_at_589_nm": 2.23, "refractive_index_at_589_nm_by_polarisation": {"at 5° from a": 2.18, "along b": 2.23, "nearly perpendicular to the ab plane": 2.28}, "birefringence_at_long_wavelengths": 0.086, "birefringence_at_589_nm": 0.103, "abbe_number": 17, "onset_of_direct_absorption_at_1_per_μm_eV": 3.45, "onset_above_band_gap_eV": 0.54, "onset_of_direct_absorption_at_10_per_μm_eV": 4.18, "direct_absorption_at_589_nm_per_μm": 0, "efficiency_of_an_ideal_solar_cell_0.5_μm_thick_by_direct_absorption_percent": 2.0}, "ground_state": {"method": "r²SCAN+U+rVV10", "program": "dft", "energy_above_hull_meV_per_atom": 41, "magnetic_order": "antiferromagnetic", "kind_of_order_is_decided_in_this_method": false}, "notes_on_the_results": {"notes": ["Every transition is moved up by 0.53 eV, which makes the least direct gap 2.91 eV, as in HSE06. That is also its band gap.", "The transition across r²SCAN+U+rVV10's least direct gap is forbidden or nearly so: its Kane energy 2|p|²/m is under 0.01 eV. The first transition at that point whose mean Kane energy is 1 eV or more lies 0.86 eV higher.", "Direct absorption that is under 1 per μm, but can still matter in a thick piece, begins at the least direct gap of 2.91 eV.", "Some polarisation reaches 1 per μm at 3.11 eV, but from 3.22 to 3.42 eV none does, and only at 3.74 eV do they all. The first polarisation lies along b and the last at 28° from c, 90° apart. In between, the strongest absorption falls back to 0.82 per μm, at 3.35 eV.", "Up to 10 eV, the mean ε₂, smoothed by 0.1 eV, has a peak of 7.1 at 7.7 eV.", "Sunlight (AM1.5G) offers 2.4 mA/cm² above the band gap of 2.91 eV, of which a film 500 nm thick on a mirror, with no reflection at its front, absorbs 0.8. With only the radiative loss of a perfect absorber with that gap, a film's efficiency would be 2.0%.", "A weaker band lies below the main absorption, and the onset at 1 per μm may be either's.", "The remaining notes are on the crystal's structure and ground state.", "The crystal's relaxation began in space group P-1 with 9 atoms in the primitive cell, and ended within 0.03 Å of the higher symmetry of space group C2/m.", "The magnetic order is undecided, since the lowest states are too close to rank with confidence."]}, "run_times": {"this_property": ["HSE06 single point with band energies (18 atoms, 12 k-points, bands at 7 k-points, spin-polarised): 84 s on 32 vCPUs (Intel Xeon).", "r²SCAN+U+rVV10 single point with independent-particle optics (18 atoms, 72 k-points, 260 bands, k·p interpolation between the k-points, spin-polarised): 4.6 min on 16 vCPUs (Intel Xeon).", "r²SCAN+U+rVV10 single point with independent-particle optics (18 atoms, 72 k-points, 1 k-point for the optics, 47 empty bands, spin-polarised): 2.9 min on 16 vCPUs (Intel Xeon).", "Together these used 2.7 vCPU-hours."]}}